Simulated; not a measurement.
{"formula": "K2Zr7Cl18", "space_group": "P-1", "property": "orbital make-up of the electronic states", "method": {"name": "r²SCAN+rVV10, with Löwdin's projections of the states", "program": "our DFT code", "known_error": "In our tests on 61 crystals, our DFT code and VASP agreed within 0.05 eV on a centre and 1 point on a share nine times in ten, but another choice of orbitals often changes a share by 10 to 60% of itself, and typically moves a centre by 0.1 eV, or by 0.3 for an early metal's d and 0.7 for a metal's p."}, "notes": ["Our DFT code projects the states on free atoms' orbitals, made orthogonal by Löwdin's method, and our own script averages over energy, so counts and shares are approximate.", "A shell's centre is the mean energy of the middle 80% of its filled states, over all its element's atoms, and its marks are the means around their 10% and 90% points. Its count includes its share of the bonds, so a formally empty shell has one too.", "Energies are from the valence-band top, and states are counted down to −17 eV. A shell may have gaps between its marks, so its centre is a mean and needn't be a level. Weight in a distant band can pull a mark far out, and the centre too.", "The shares of the highest filled and the lowest empty state are means over any states that are degenerate with them. Those within 0.3 eV can differ, since a flatter band nearby can outweigh that state.", "The rest of the states lies in shells that aren't named, such as most elements' outer s, or in no orbital, as between the atoms. Most metals' empty p shells aren't projected on, so their neighbours' counts and shares take in part of that weight.", "The remaining notes are on the crystal's structure and ground state.", "r²SCAN+rVV10 can choose the wrong magnetic order, or give one to a crystal that really has none."], "caution": "The crystal's structure or ground state is in some doubt; see the notes after the results.", "structure": {"cell": {"a": 9.363, "b": 9.396, "c": 10.128, "alpha": 91.31, "beta": 116.55, "gamma": 119.28}, "sites": [["K", "2i", 0.4401, 0.7137, 0.1676], ["Zr", "1a", 0, 0, 0], ["Zr", "2i", 0.0518, 0.3274, 0.6518], ["Zr", "2i", 0.0592, 0.4101, 0.3616], ["Zr", "2i", 0.3251, 0.7221, 0.6538], ["Cl", "2i", 0.0118, 0.5719, 0.1601], ["Cl", "2i", 0.1292, 0.1345, 0.8363], ["Cl", "2i", 0.1429, 0.2131, 0.5002], ["Cl", "2i", 0.1482, 0.2887, 0.1667], ["Cl", "2i", 0.28, 0.8501, 0.842], ["Cl", "2i", 0.2959, 0.9367, 0.5102], ["Cl", "2i", 0.2982, 0.009, 0.167], ["Cl", "2i", 0.4159, 0.5573, 0.8401], ["Cl", "2i", 0.4205, 0.6343, 0.4887]], "relaxed_in": "r²SCAN+rVV10", "starting_structure": "a calculated one from the Materials Project"}, "values": {"filled_shells": {"K 3p": {"electrons_per_atom": 6.0, "centre_eV": -14.69, "lower_mark_eV": -14.7, "upper_mark_eV": -14.6}, "Zr 4d": {"electrons_per_atom": 2.8, "centre_eV": null, "lower_mark_eV": null, "upper_mark_eV": 0.0}, "Cl 3p": {"electrons_per_atom": 5.4, "centre_eV": -4.67, "lower_mark_eV": -6.0, "upper_mark_eV": -3.5}}, "shares_within_0.3_eV_of_the_valence_band_top_percent": {"Zr 4d": 87, "Cl 3p": 7, "the rest": 5}, "shares_within_0.3_eV_of_the_conduction_band_bottom_percent": {"Zr 4d": 81, "Cl 3p": 13, "the rest": 6}, "shares_of_the_highest_filled_state_percent": {"Zr 4d": 83, "Cl 3p": 8, "the rest": 9}, "shares_of_the_lowest_empty_state_percent": {"Zr 4d": 85, "Cl 3p": 10, "the rest": 5}}, "ground_state": {"method": "r²SCAN+rVV10", "program": "our DFT code", "energy_above_hull_meV_per_atom": 34, "magnetic_order": "antiferromagnetic"}, "notes_on_the_results": {"notes": ["Part of Zr 4d lies far down, among the s bands, which pull its lower mark down to −9.1 eV, and can pull its centre too, which comes out at −2.68 eV, so neither is given as a value.", "The highest energy at which K 3p holds most of the states is −14.63 eV, and the next band begins 8.10 eV above that.", "The remaining notes are on the crystal's structure and ground state.", "The crystal's relaxation began in space group R-3 with 27 atoms in the primitive cell, and didn't keep that symmetry.", "Against the structure on which the magnetic orders were first compared, the lowest one's relaxation strains the crystal by up to 1.5% and shifts atoms by up to 0.19 Å.", "Where a spin is spread over several atoms, as here, the gap in r²SCAN+rVV10 was typically about half of HSE06's in our tests."]}, "run_times": {"this_property": ["Our DFT code, r²SCAN+rVV10 single point with density of states (27 atoms, 80 k-points, 392-point k-mesh for the density of states, spin-polarised): 35 min on 16 vCPUs (Intel Xeon)."]}}